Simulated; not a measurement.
{"formula": "Cs2RbBi2Cl9", "space_group": "P321", "property": "effective masses", "method": {"name": "r²SCAN+rVV10 without spin–orbit coupling or phonons, as the bare bands' conductivity masses, averaged over each edge's carriers at 300 K", "program": "The DFT code and BoltzTraP2 26.3.1", "known_error": "Without spin–orbit coupling, masses in compounds of Tl, Pb, Bi, Po or At can be far off, and in our tests on two lead chalcogenides were about four times the measured ones or more."}, "notes": ["A carrier's mass is the harmonic mean over directions.", "The distance to the next band is the least at one k-point, among the states within 0.1 eV of the edge.", "Spin–orbit coupling on its heavy atoms can change the masses markedly.", "Coordinates of k are in the reciprocal axes of the conventional cell.", "The remaining notes are on the crystal's structure and ground state.", "Without spin–orbit coupling, the gap in r²SCAN+rVV10 of a compound of Pb, Bi or Po can be far wider than the real one, as it is in PbTe and Bi₂Te₃.", "With spin–orbit coupling a gap in r²SCAN+rVV10 is usually too narrow, so it needn't be nearer the real one than the gap without."], "caution": "Some of these results are doubtful; see the notes after them.", "structure": {"cell": {"a": 7.523, "c": 9.361}, "sites": [["Cs", "2d", "1/3", "2/3", 0.3409], ["Rb", "1a", 0, 0, 0], ["Bi", "2d", "1/3", "2/3", 0.8105], ["Cl", "3e", 0.453, 0, 0], ["Cl", "6g", 0.152, 0.8204, 0.6632]], "relaxed_in": "r²SCAN+rVV10", "starting_structure": "a calculated one, made by putting other elements into a structure from the Materials Project or the Crystallography Open Database and relaxing it with the learned potential PET-OMat"}, "values": {"electron_mass_mₑ": 0.72, "electron_masses_by_direction_mₑ": {"in the ab plane": 0.6, "along c": 1.3}, "electron_density_of_states_mass_mₑ": 0.83, "effective_density_of_conduction_states_at_300_K_per_cm3": 1.9e+19, "conduction_bottom_at": "Γ", "distance_to_the_next_conduction_band_eV": 0.1, "hole_mass_mₑ": 1.5, "hole_masses_by_direction_mₑ": {"in the ab plane": 3.1, "along c": 0.74}, "hole_density_of_states_mass_mₑ": 3.1, "effective_density_of_valence_states_at_300_K_per_cm3": 1.3e+20, "valence_top_at": "Γ", "distance_to_the_next_valence_band_eV": 0.86}, "ground_state": {"method": "r²SCAN+rVV10", "program": "dft", "energy_above_hull_meV_per_atom": 15, "magnetic_order": "none"}, "notes_on_the_results": {"notes": ["With spin–orbit coupling the conduction bottom is at a point near k = (0.04, 0, 0.5), so the electrons' masses may differ from these."]}, "run_times": {"this_property": ["r²SCAN+rVV10 single point with band energies, 5 runs (14 atoms, 18 k-points): from 21 s (bands at 24 k-points) to 46 s (bands at 320 k-points) on 16 vCPUs, summing to 2.7 min.", "r²SCAN+rVV10 single point with band energies (14 atoms, 18 k-points, bands at 1 k-point): 12 s on 4 vCPUs (Intel Xeon).", "BoltzTraP2, band interpolation and Boltzmann transport (14 atoms, 5 bands, 382 irreducible k-points): 3 s on 4 vCPUs (Intel Xeon).", "Together these used 44 vCPU-minutes."]}}